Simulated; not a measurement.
{"formula": "KEu(SO4)2", "space_group": "P-3m1", "property": "refractive index and optical absorption", "method": {"name": "r²SCAN by independent particles, moved to HSE06's gap, without excitons, local fields, phonons or spin–orbit coupling", "program": "dft", "known_error": "We have no test on magnets, and in our tests on 54 other crystals with direct gaps over 1.2 eV, it missed the refractive index measured below the gap by 3% on average."}, "notes": ["Spin–orbit coupling, which is left out, splits a partly filled f shell, and may change the gap and this spectrum markedly.", "The onsets share the error of HSE06's gap. We have no test on trivalent europium, whose empty 4f level may set the gap, and in our tests on three chalcogenides of divalent europium, whose gaps start from 4f levels, HSE06 was 1 to 1.5 eV narrower than the measured gap.", "Coordinates of k are in the reciprocal axes of the conventional cell.", "The remaining notes are on the crystal's structure and ground state.", "r²SCAN puts Eu's filled 4f levels too high, which narrows the gap of a compound of divalent Eu or closes it, and its volume can be 5% too small. It also binds trivalent Eu too weakly, by about 0.6 eV for each Eu atom beyond its usual error, in our test against measurement.", "Beside the open 4f shell of trivalent Ce, Eu or Yb, the gap in r²SCAN usually opens at the 4f levels, and was 4 to 8 times too narrow in our tests on five oxides.", "r²SCAN can choose the wrong magnetic order, or give one to a crystal that really has none."], "caution": "Some of these results are doubtful; see the notes after them.", "values": {"refractive_index_at_long_wavelengths": 1.62, "electronic_permittivity": 2.61, "refractive_index_at_589_nm": 1.69, "refractive_index_at_589_nm_by_polarisation": {"across c": 1.68, "along c": 1.71}, "birefringence_at_long_wavelengths": 0.038, "birefringence_at_589_nm": 0.029, "abbe_number": 5.9, "onset_of_direct_absorption_at_1_per_μm_eV": 2.87, "onset_above_band_gap_eV": 0.03, "onset_of_direct_absorption_at_10_per_μm_eV": 2.93, "direct_absorption_at_589_nm_per_μm": 0, "efficiency_of_an_ideal_solar_cell_0.5_μm_thick_by_direct_absorption_percent": 6.0}, "structure": {"cell": {"a": 5.48, "c": 7.684}, "sites": [["K", "1a", 0, 0, 0], ["Eu", "1b", 0, 0, 0.5], ["S", "2d", "1/3", "2/3", 0.2417], ["O", "2d", "1/3", "2/3", 0.0537], ["O", "6i", 0.1869, 0.8131, 0.311]], "relaxed_in": "r²SCAN", "starting_structure": "a calculated one, made by putting other elements into a structure from the Materials Project or the Crystallography Open Database and relaxing it with the learned potential PET-OMat"}, "ground_state": {"method": "r²SCAN", "program": "dft", "energy_above_hull_meV_per_atom": 44, "magnetic_order": "ferromagnetic", "kind_of_order_is_decided_in_this_method": false}, "notes_on_the_results": {"notes": ["Every transition is moved up by 2.31 eV, which makes the least direct gap 2.87 eV, as in HSE06. The band gap in HSE06 is 2.84 eV, and without phonons nothing is absorbed between the two.", "The transition across r²SCAN's least direct gap, at a point near k = (0.17, 0, 0.19), is forbidden or nearly so: its Kane energy 2|p|²/m is under 0.01 eV. No transition at that point up to 3.0 eV higher has a mean Kane energy of 1 eV. But absorption is strong just above that gap, so the transition across the least direct gap doesn't describe the edge.", "The polarisations' onsets lie close together: their spread, from where one reaches 1 per μm to where all do, is 0.01 eV.", "Up to 10 eV, the mean ε₂, smoothed by 0.1 eV, has peaks of 2.4 at 3.1 eV, 0.19 at 5.5 eV, 0.13 at 7.2 eV and 1.1 at 8.8 eV.", "Sunlight (AM1.5G) offers 2.8 mA/cm² above the band gap of 2.84 eV, of which a film 500 nm thick on a mirror, with no reflection at its front, absorbs 2.6. With only the radiative loss of a perfect absorber with that gap, a film's efficiency would be 6.0%. That is as uncertain as the absorption near the edge.", "The shift exceeds the gap that it corrects, so the strength of the absorption near the edge is uncertain. Where that absorption is strong, the index is uncertain too, even at long wavelengths. In a magnet one shift for all transitions is crude, and those within an ion's own shell, which colour many such crystals, are missing. r²SCAN misplaces the f levels of Eu, so the transitions from or to them are unreliable.", "The remaining notes are on the crystal's structure and ground state.", "The crystal lies 44 meV per atom above another structure of this formula, one built by analogy with a form of KNdS₂O₈, in space group P-1.", "Its Eu has a moment of about 6 μB, which marks it as trivalent, or nearly so. The real trivalent ion has no moment in its ground state, since its orbital moment, which is left out here, cancels its spin. r²SCAN also puts its one empty majority-spin 4f level at or just above the Fermi level, which closes any real gap or makes it far too narrow.", "The magnetic order is undecided, since the lowest states are too close to rank with confidence."]}, "run_times": {"this_property": ["HSE06 single point with band energies (12 atoms, 36 k-points, bands at 4 k-points, spin-polarised): 43 s on 16 vCPUs (Intel Xeon).", "r²SCAN single point with independent-particle optics (12 atoms, 288 k-points, 99 bands, k·p interpolation between the k-points, spin-polarised): 48 s on 16 vCPUs (Intel Xeon).", "r²SCAN single point with independent-particle optics (12 atoms, 288 k-points, 1 k-point for the optics, 29 empty bands, spin-polarised): 34 s on 16 vCPUs (Intel Xeon).", "Together these used 33 vCPU-minutes."]}}